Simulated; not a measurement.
{"formula": "TiCoP", "space_group": "P2_1/m", "property": "relaxed structure and formation energy", "method": {"name": "r²SCAN", "program": "dft", "known_error": "On compounds other than oxides and halides in our tests, it missed measured formation enthalpies by 0.06 eV per atom and volumes by 1.6% on average. Its competing phases and elements may have used any of our builds. Put on one zero, their energies agreed within 0.13 meV per atom in nine of ten, but about one magnetic run in fifty ended in another state."}, "notes": ["A learned potential took the relaxation's first steps, and DFT finished it. No distortion of lower symmetry was looked for, except any that an order of spins or orbitals brings, so the crystal may be unstable against one.", "The hull is built from a list of measured and predicted phases of these elements, in the same method. Most of those were relaxed by a learned potential and then loosely by DFT, which in a few left the potential's cell as it was.", "In our tests the cohesive energies of 22 transition metals missed by 0.4 eV per atom on average, and a compound carries its elements' errors in proportion.", "The states at the Fermi level are averaged over about 0.1 eV.", "A label such as Ti1 counts that element's sites, in the structure's order.", "The formation energy is relative to ω-Ti (lower in r²SCAN than its usual form), ferromagnetic fcc Co (lower in r²SCAN than its usual form) and black P (measured enthalpies usually start from red P or else from white P, which lies higher).", "r²SCAN puts the magnetic metals Cr, Fe and Co too low in energy beside many of their compounds, so one that has been made can seem unstable, most of all where that element is among its competing phases. In our tests, the formation energies of CoSb, Co₂P, Zr₂Co, HfCo₂, FeGe, FeSi and Cr₃Si lay about 0.1 to 0.2 eV per atom above measured ones, but those of Pt's alloys with Cr or Fe (CrPt₃, FePt, FePt₃ and Fe₃Pt) lay about as far below."], "structure": {"cell": {"a": 5.966, "b": 3.541, "c": 10.234, "beta": 90.14}, "sites": [["Ti", "2e", 0.0211, 0.25, 0.2076], ["Ti", "2e", 0.5251, 0.25, 0.1199], ["Ti", "2e", 0.6532, 0.25, 0.4226], ["Co", "2e", 0.0091, 0.25, 0.5902], ["Co", "2e", 0.1408, 0.25, 0.9586], ["Co", "2e", 0.6396, 0.25, 0.7072], ["P", "2e", 0.2328, 0.25, 0.414], ["P", "2e", 0.2706, 0.25, 0.7494], ["P", "2e", 0.7654, 0.25, 0.9197]], "relaxed_in": "r²SCAN", "before_relaxation": {"source": "a calculated one from the Alexandria database", "space_group": "P2_1/m", "cell": {"a": 6.005, "b": 3.56, "c": 10.3, "beta": 90.18}, "sites": [["Ti", "2e", 0.0218, 0.25, 0.2084], ["Ti", "2e", 0.5265, 0.25, 0.1199], ["Ti", "2e", 0.653, 0.25, 0.422], ["Co", "2e", 0.009, 0.25, 0.5902], ["Co", "2e", 0.1423, 0.25, 0.959], ["Co", "2e", 0.6387, 0.25, 0.7066], ["P", "2e", 0.2339, 0.25, 0.4143], ["P", "2e", 0.2698, 0.25, 0.7496], ["P", "2e", 0.7649, 0.25, 0.9189]]}}, "values": {"formation_energy_eV_per_atom": -1.107, "energy_above_hull_meV_per_atom": 25, "cohesive_energy_eV_per_atom": 5.37, "band_gap_eV": 0.0, "states_at_fermi_level_per_eV_per_atom": 0.37, "unenhanced_sommerfeld_coefficient_mJ_per_K2_per_mol_of_atoms": 0.87, "density_g_per_cm3": 6.35, "volume_Å3_per_atom": 12.01, "magnetic_order": "none", "dimensions_of_bonding": 3, "is_polar": false, "nearest_neighbours_Å": {"Co–P": 2.24, "Ti–P": 2.46}, "neighbours": {"Ti1": "5 P (1 at 2.46, 2 at 2.52 and 2 at 2.54 Å), 7 Co at 2.64 to 2.83 Å and 3 Ti (1 at 3.09, 1 at 3.11 and 1 at 3.14 Å) [1 more P at 3.31 Å]", "Ti2": "5 P (1 at 2.50, 2 at 2.51 and 2 at 2.53 Å), 5 Co (2 at 2.69, 2 at 2.79 and 1 at 2.82 Å) and 5 Ti at 3.04 to 3.19 Å", "Ti3": "5 P (1 at 2.51, 2 at 2.53 and 2 at 2.54 Å), 6 Co at 2.69 to 2.91 Å and 4 Ti (2 at 3.00, 1 at 3.11 and 1 at 3.19 Å)", "Co1": "4 P (2 at 2.25 and 2 at 2.28 Å), 3 Co (1 at 2.51 and 2 at 2.56 Å) and 5 Ti (2 at 2.69 and 3 at 2.73 Å) [CoP₄ tetrahedron, angles 100 to 117°]", "Co2": "4 P (2 at 2.24, 1 at 2.27 and 1 at 2.28 Å), 2 Co at 2.59 Å and 6 Ti at 2.64 to 2.82 Å [CoP₄ tetrahedron, angles 100 to 116°]", "Co3": "4 P (1 at 2.24, 2 at 2.29 and 1 at 2.30 Å), 1 Co at 2.51 Å and 7 Ti at 2.69 to 2.91 Å [CoP₄ tetrahedron, angles 98 to 116°]", "P1": "5 Co (1 at 2.25, 2 at 2.28 and 2 at 2.29 Å) and 4 Ti (1 at 2.46, 1 at 2.51 and 2 at 2.53 Å)", "P2": "3 Co (1 at 2.24, 1 at 2.25 and 1 at 2.28 Å) and 6 Ti (2 at 2.52, 2 at 2.53 and 2 at 2.54 Å) [PCo₃Ti₆ tricapped trigonal prism]", "P3": "4 Co (2 at 2.24, 1 at 2.27 and 1 at 2.30 Å) and 5 Ti (1 at 2.50, 2 at 2.51 and 2 at 2.54 Å)"}, "lowest_mixture_of_other_formulas": [{"formula": "Ti3Co5P4", "space_group": "Pm", "share_of_atoms": 0.778, "formation_energy_eV_per_atom": -0.927, "structure_is_by_analogy": true}, {"formula": "Ti7P4", "space_group": "C2/m", "share_of_atoms": 0.204, "formation_energy_eV_per_atom": -1.225, "structure_is_from": "the Materials Project"}, {"formula": "TiCo", "space_group": "Pm-3m", "share_of_atoms": 0.018, "formation_energy_eV_per_atom": -0.408, "structure_is_from": "the Materials Project"}], "energy_above_that_mixture_meV_per_atom": -128}, "notes_on_the_results": {"notes": ["Through its 5 P, Ti1 shares edges with 5 Ti and 7 Co, and corners with 11 Ti (Ti–P–Ti 123 to 139°) and 5 Co. Through its 5 P, Ti2 shares edges with 7 Ti and 5 Co, and corners with 8 Ti (Ti–P–Ti 135 to 140°) and 8 Co. Through its 5 P, Ti3 shares edges with 6 Ti and 6 Co, and corners with 7 Ti (Ti–P–Ti 123 to 140°) and 9 Co. Through its 4 P, Co1 shares edges with 5 Ti and 3 Co, and corners with 8 Ti and 8 Co (Co–P–Co 102 to 143°). Through its 4 P, Co2 shares edges with 6 Ti and 2 Co, and corners with 9 Ti and 7 Co (Co–P–Co 105 to 127°). Through its 4 P, Co3 shares edges with 7 Ti and 1 Co, and corners with 5 Ti and 11 Co (Co–P–Co 101 to 143°).", "The crystal lies 25 meV per atom above another structure of this formula, one from the Materials Project in space group Pnma. That structure has a formation energy of −1.132 eV per atom and 12.0 Å³ per atom, and is listed with 12 atoms in its primitive cell. On its own mesh of k-points, that structure's gap is zero in r²SCAN. The Materials Project or the COD lists a sample in that space group.", "No lower state came from starting with parallel or opposed spins."]}, "run_times": {"relaxation_and_ground_state": ["The learned potential PET-OMat, first guess at the structure, which DFT may not use (18 atoms): 11 s on 4 vCPUs (AMD EPYC).", "r²SCAN single point, 2 runs (18 atoms): 26 s (144 k-points, light settings) and 55 s (48 k-points, spin-polarised) on 4 vCPUs (Intel Xeon).", "r²SCAN single point, 19 runs: from 5 s (18 atoms, 150 k-points, light settings) to 63 s (36 atoms, 72 k-points, spin-polarised, light settings) on 16 vCPUs, summing to 8.3 min.", "r²SCAN relaxation (18 atoms, 180 k-points, 5 steps): 24 s on 16 vCPUs (Intel Xeon).", "r²SCAN single point with band energies (18 atoms, 210 k-points, bands at 306 k-points): 28 s on 16 vCPUs (Intel Xeon).", "Together these used 2.5 vCPU-hours."]}}